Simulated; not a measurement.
{"series": "recombinative desorption, as the face changes (reaction: CH₃* + H* → CH₄(g); crystal: Ge; cover of the other sites: H)", "what_changes": "the face", "about": "These values are gathered from the members' own records, and the series may have further members that aren't given here. A pair of members is compared in the methods that have both. The methods disagree on it if two put it in opposite orders, each by more than any stated margin, and it's otherwise too close to tell if one is within that margin. Signs are counted likewise. A percentage is null where the mean size is within the margin. Agreement between methods doesn't show that they're right.", "quantities": [{"quantity": "the barrier from the lowest earlier minimum on the surface to the saddle, in eV", "methods_and_checks": [{"for": ["(001)-2×1, at the two atoms of one dimer (Ge–CH₃ and Ge–H)", "(110), at two bonded surface atoms (Ge–CH₃ and Ge–H)"], "about": "Plane-wave PAW DFT on slabs in the DFT code, with no zero-point terms. A learned potential proposed the structures, r²SCAN+rVV10 converged them, and any other method is a single point on those. This sort of step missed our check against measurements. Against 6 measured barriers to the desorption of H₂ from Si, Ge and diamond, and of HCl and HBr from Ge, with zero-point terms added and the lowest of our mechanisms for each, r²SCAN+rVV10 was off by 0.33 eV on average (15% of their mean size), and too high in 4. On the same structures the error was 0.34 eV (15%) in HSE06-D3(BJ), 0.43 eV (19%) in rev-vdW-DF2, 0.49 eV (21%) in RPBE. Of 8 differences over 0.3 eV between those cases, r²SCAN+rVV10 had the right sign in 8, and was off by 0.63 eV (39%) on average. Most of the references rest on desorption peaks with an assumed prefactor, and are uncertain by about 15%. The largest misses, on diamond, are each for one mechanism. RPBE has no dispersion term, so can put a state that dispersion binds, as it does a large adsorbed molecule, far too high. The methods' agreement is therefore also counted without it. A value “on a cluster” is a hybrid's on the slab, corrected to the named method on a cluster that is cut from it, and so isn't independent of that hybrid's."}, {"for": ["(111), at two neighbouring top atoms (Ge–CH₃ and Ge–H)"], "about": "Plane-wave PAW DFT on slabs in the DFT code, with no zero-point terms. A learned potential proposed the structures, r²SCAN+rVV10 converged them, and any other method is a single point on those. This sort of step missed our check against measurements. Against 6 measured barriers to the desorption of H₂ from Si, Ge and diamond, and of HCl and HBr from Ge, with zero-point terms added and the lowest of our mechanisms for each, r²SCAN+rVV10 was off by 0.33 eV on average (15% of their mean size), and too high in 4. On the same structures the error was 0.34 eV (15%) in HSE06-D3(BJ), 0.43 eV (19%) in rev-vdW-DF2, 0.49 eV (21%) in RPBE. Of 8 differences over 0.3 eV between those cases, r²SCAN+rVV10 had the right sign in 8, and was off by 0.63 eV (39%) on average. Most of the references rest on desorption peaks with an assumed prefactor, and are uncertain by about 15%. The largest misses, on diamond, are each for one mechanism. RPBE has no dispersion term, so can put a state that dispersion binds, as it does a large adsorbed molecule, far too high. The methods' agreement is therefore also counted without it."}], "members": [{"member": "(001)-2×1, at the two atoms of one dimer (Ge–CH₃ and Ge–H)", "r²SCAN+rVV10": 2.4, "HSE06-D3(BJ)": 2.45, "rev-vdW-DF2": 2.14, "RPBE": 2.2, "ωB97M-V on a cluster": 2.74}, {"member": "(110), at two bonded surface atoms (Ge–CH₃ and Ge–H)", "note": "Its own record lists a doubt.", "r²SCAN+rVV10": 2.55, "CCSD(T) on a cluster": 2.81, "HSE06-D3(BJ)": 2.61, "rev-vdW-DF2": 2.27, "RPBE": 2.33, "ωB97M-V on a cluster": 2.84}, {"member": "(111), at two neighbouring top atoms (Ge–CH₃ and Ge–H)", "r²SCAN+rVV10": 2.63, "HSE06-D3(BJ)": 2.72, "rev-vdW-DF2": 2.3, "RPBE": 2.38}], "agreement": {"margin": 0.03, "all methods but RPBE and ωB97M-V on a cluster and CCSD(T) on a cluster": {"on_each_member's_sign": {"agree": 3, "disagree": 0}, "on_each_pair's_order": {"agree": 2, "disagree": 0, "too_close_to_tell": 1}}, "all methods": {"on_each_member's_sign": {"agree": 3, "disagree": 0}, "on_each_pair's_order": {"agree": 2, "disagree": 0, "too_close_to_tell": 1}}, "HSE06-D3(BJ) against r²SCAN+rVV10": {"on_each_member's_sign": {"agree": 3, "disagree": 0}, "on_each_pair's_order": {"agree": 3, "disagree": 0}, "mean_difference": 0.0667, "mean_absolute_difference_as_percent_of_the_mean_size": 2.6, "mean_absolute_difference_in_changes_between_members_as_percent_of_their_mean_size": 17.4}, "rev-vdW-DF2 against r²SCAN+rVV10": {"on_each_member's_sign": {"agree": 3, "disagree": 0}, "on_each_pair's_order": {"agree": 2, "disagree": 0, "too_close_to_tell": 1}, "mean_difference": -0.29, "mean_absolute_difference_as_percent_of_the_mean_size": 11.5, "mean_absolute_difference_in_changes_between_members_as_percent_of_their_mean_size": 30.4}, "RPBE against r²SCAN+rVV10": {"on_each_member's_sign": {"agree": 3, "disagree": 0}, "on_each_pair's_order": {"agree": 3, "disagree": 0}, "mean_difference": -0.223, "mean_absolute_difference_as_percent_of_the_mean_size": 8.8, "mean_absolute_difference_in_changes_between_members_as_percent_of_their_mean_size": 21.7}, "ωB97M-V on a cluster against r²SCAN+rVV10": {"on_each_member's_sign": {"agree": 2, "disagree": 0}, "on_each_pair's_order": {"agree": 1, "disagree": 0}, "mean_difference": 0.315, "mean_absolute_difference_as_percent_of_the_mean_size": 12.7, "mean_absolute_difference_in_changes_between_members_as_percent_of_their_mean_size": 33.3}}}, {"quantity": "the largest rise on the whole way from the reactants to the products, any desorption included, in eV", "methods_and_checks": [{"for": ["(001)-2×1, at the two atoms of one dimer (Ge–CH₃ and Ge–H)", "(110), at two bonded surface atoms (Ge–CH₃ and Ge–H)"], "about": "Plane-wave PAW DFT on slabs in the DFT code, with no zero-point terms. A learned potential proposed the structures, r²SCAN+rVV10 converged them, and any other method is a single point on those. This sort of step missed our check against measurements. Against 6 measured barriers to the desorption of H₂ from Si, Ge and diamond, and of HCl and HBr from Ge, with zero-point terms added and the lowest of our mechanisms for each, r²SCAN+rVV10 was off by 0.33 eV on average (15% of their mean size), and too high in 4. On the same structures the error was 0.34 eV (15%) in HSE06-D3(BJ), 0.43 eV (19%) in rev-vdW-DF2, 0.49 eV (21%) in RPBE. Of 8 differences over 0.3 eV between those cases, r²SCAN+rVV10 had the right sign in 8, and was off by 0.63 eV (39%) on average. Most of the references rest on desorption peaks with an assumed prefactor, and are uncertain by about 15%. The largest misses, on diamond, are each for one mechanism. RPBE has no dispersion term, so can put a state that dispersion binds, as it does a large adsorbed molecule, far too high. The methods' agreement is therefore also counted without it. A value “on a cluster” is a hybrid's on the slab, corrected to the named method on a cluster that is cut from it, and so isn't independent of that hybrid's."}, {"for": ["(111), at two neighbouring top atoms (Ge–CH₃ and Ge–H)"], "about": "Plane-wave PAW DFT on slabs in the DFT code, with no zero-point terms. A learned potential proposed the structures, r²SCAN+rVV10 converged them, and any other method is a single point on those. This sort of step missed our check against measurements. Against 6 measured barriers to the desorption of H₂ from Si, Ge and diamond, and of HCl and HBr from Ge, with zero-point terms added and the lowest of our mechanisms for each, r²SCAN+rVV10 was off by 0.33 eV on average (15% of their mean size), and too high in 4. On the same structures the error was 0.34 eV (15%) in HSE06-D3(BJ), 0.43 eV (19%) in rev-vdW-DF2, 0.49 eV (21%) in RPBE. Of 8 differences over 0.3 eV between those cases, r²SCAN+rVV10 had the right sign in 8, and was off by 0.63 eV (39%) on average. Most of the references rest on desorption peaks with an assumed prefactor, and are uncertain by about 15%. The largest misses, on diamond, are each for one mechanism. RPBE has no dispersion term, so can put a state that dispersion binds, as it does a large adsorbed molecule, far too high. The methods' agreement is therefore also counted without it."}], "members": [{"member": "(001)-2×1, at the two atoms of one dimer (Ge–CH₃ and Ge–H)", "r²SCAN+rVV10": 2.4, "HSE06-D3(BJ)": 2.45, "rev-vdW-DF2": 2.14, "RPBE": 2.2, "ωB97M-V on a cluster": 2.74}, {"member": "(110), at two bonded surface atoms (Ge–CH₃ and Ge–H)", "note": "Its own record lists a doubt.", "r²SCAN+rVV10": 2.55, "CCSD(T) on a cluster": 2.81, "HSE06-D3(BJ)": 2.61, "rev-vdW-DF2": 2.27, "RPBE": 2.33, "ωB97M-V on a cluster": 2.84}, {"member": "(111), at two neighbouring top atoms (Ge–CH₃ and Ge–H)", "r²SCAN+rVV10": 2.63, "HSE06-D3(BJ)": 2.72, "rev-vdW-DF2": 2.3, "RPBE": 2.38}], "agreement": {"margin": 0.03, "all methods but RPBE and ωB97M-V on a cluster and CCSD(T) on a cluster": {"on_each_member's_sign": {"agree": 3, "disagree": 0}, "on_each_pair's_order": {"agree": 2, "disagree": 0, "too_close_to_tell": 1}}, "all methods": {"on_each_member's_sign": {"agree": 3, "disagree": 0}, "on_each_pair's_order": {"agree": 2, "disagree": 0, "too_close_to_tell": 1}}, "HSE06-D3(BJ) against r²SCAN+rVV10": {"on_each_member's_sign": {"agree": 3, "disagree": 0}, "on_each_pair's_order": {"agree": 3, "disagree": 0}, "mean_difference": 0.0667, "mean_absolute_difference_as_percent_of_the_mean_size": 2.6, "mean_absolute_difference_in_changes_between_members_as_percent_of_their_mean_size": 17.4}, "rev-vdW-DF2 against r²SCAN+rVV10": {"on_each_member's_sign": {"agree": 3, "disagree": 0}, "on_each_pair's_order": {"agree": 2, "disagree": 0, "too_close_to_tell": 1}, "mean_difference": -0.29, "mean_absolute_difference_as_percent_of_the_mean_size": 11.5, "mean_absolute_difference_in_changes_between_members_as_percent_of_their_mean_size": 30.4}, "RPBE against r²SCAN+rVV10": {"on_each_member's_sign": {"agree": 3, "disagree": 0}, "on_each_pair's_order": {"agree": 3, "disagree": 0}, "mean_difference": -0.223, "mean_absolute_difference_as_percent_of_the_mean_size": 8.8, "mean_absolute_difference_in_changes_between_members_as_percent_of_their_mean_size": 21.7}, "ωB97M-V on a cluster against r²SCAN+rVV10": {"on_each_member's_sign": {"agree": 2, "disagree": 0}, "on_each_pair's_order": {"agree": 1, "disagree": 0}, "mean_difference": 0.315, "mean_absolute_difference_as_percent_of_the_mean_size": 12.7, "mean_absolute_difference_in_changes_between_members_as_percent_of_their_mean_size": 33.3}}}, {"quantity": "the reaction energy, in eV", "methods_and_checks": [{"for": ["(001)-2×1, at the two atoms of one dimer (Ge–CH₃ and Ge–H)", "(110), at two bonded surface atoms (Ge–CH₃ and Ge–H)"], "about": "Plane-wave PAW DFT on slabs in the DFT code, with no zero-point terms. A learned potential proposed the structures, r²SCAN+rVV10 converged them, and any other method is a single point on those. This sort of step missed our check against measurements. Against 6 measured barriers to the desorption of H₂ from Si, Ge and diamond, and of HCl and HBr from Ge, with zero-point terms added and the lowest of our mechanisms for each, r²SCAN+rVV10 was off by 0.33 eV on average (15% of their mean size), and too high in 4. On the same structures the error was 0.34 eV (15%) in HSE06-D3(BJ), 0.43 eV (19%) in rev-vdW-DF2, 0.49 eV (21%) in RPBE. Of 8 differences over 0.3 eV between those cases, r²SCAN+rVV10 had the right sign in 8, and was off by 0.63 eV (39%) on average. Most of the references rest on desorption peaks with an assumed prefactor, and are uncertain by about 15%. The largest misses, on diamond, are each for one mechanism. RPBE has no dispersion term, so can put a state that dispersion binds, as it does a large adsorbed molecule, far too high. The methods' agreement is therefore also counted without it. A value “on a cluster” is a hybrid's on the slab, corrected to the named method on a cluster that is cut from it, and so isn't independent of that hybrid's."}, {"for": ["(111), at two neighbouring top atoms (Ge–CH₃ and Ge–H)"], "about": "Plane-wave PAW DFT on slabs in the DFT code, with no zero-point terms. A learned potential proposed the structures, r²SCAN+rVV10 converged them, and any other method is a single point on those. This sort of step missed our check against measurements. Against 6 measured barriers to the desorption of H₂ from Si, Ge and diamond, and of HCl and HBr from Ge, with zero-point terms added and the lowest of our mechanisms for each, r²SCAN+rVV10 was off by 0.33 eV on average (15% of their mean size), and too high in 4. On the same structures the error was 0.34 eV (15%) in HSE06-D3(BJ), 0.43 eV (19%) in rev-vdW-DF2, 0.49 eV (21%) in RPBE. Of 8 differences over 0.3 eV between those cases, r²SCAN+rVV10 had the right sign in 8, and was off by 0.63 eV (39%) on average. Most of the references rest on desorption peaks with an assumed prefactor, and are uncertain by about 15%. The largest misses, on diamond, are each for one mechanism. RPBE has no dispersion term, so can put a state that dispersion binds, as it does a large adsorbed molecule, far too high. The methods' agreement is therefore also counted without it."}], "members": [{"member": "(001)-2×1, at the two atoms of one dimer (Ge–CH₃ and Ge–H)", "r²SCAN+rVV10": 1.05, "HSE06-D3(BJ)": 1.05, "rev-vdW-DF2": 0.67, "RPBE": 0.37, "ωB97M-V on a cluster": 1.15}, {"member": "(110), at two bonded surface atoms (Ge–CH₃ and Ge–H)", "note": "Its own record lists a doubt.", "r²SCAN+rVV10": 0.99, "CCSD(T) on a cluster": 1.07, "HSE06-D3(BJ)": 1.02, "rev-vdW-DF2": 0.59, "RPBE": 0.21, "ωB97M-V on a cluster": 1.09}, {"member": "(111), at two neighbouring top atoms (Ge–CH₃ and Ge–H)", "r²SCAN+rVV10": 1.31, "HSE06-D3(BJ)": 1.36, "rev-vdW-DF2": 0.88, "RPBE": 0.57}], "agreement": {"margin": 0.03, "all methods but RPBE and ωB97M-V on a cluster and CCSD(T) on a cluster": {"on_each_member's_sign": {"agree": 3, "disagree": 0}, "on_each_pair's_order": {"agree": 2, "disagree": 0, "too_close_to_tell": 1}}, "all methods": {"on_each_member's_sign": {"agree": 3, "disagree": 0}, "on_each_pair's_order": {"agree": 2, "disagree": 0, "too_close_to_tell": 1}}, "HSE06-D3(BJ) against r²SCAN+rVV10": {"on_each_member's_sign": {"agree": 3, "disagree": 0}, "on_each_pair's_order": {"agree": 2, "disagree": 0, "too_close_to_tell": 1}, "mean_difference": 0.0267, "mean_absolute_difference_as_percent_of_the_mean_size": 2.4, "mean_absolute_difference_in_changes_between_members_as_percent_of_their_mean_size": 15.6}, "rev-vdW-DF2 against r²SCAN+rVV10": {"on_each_member's_sign": {"agree": 3, "disagree": 0}, "on_each_pair's_order": {"agree": 3, "disagree": 0}, "mean_difference": -0.403, "mean_absolute_difference_as_percent_of_the_mean_size": 36.1, "mean_absolute_difference_in_changes_between_members_as_percent_of_their_mean_size": 15.6}, "RPBE against r²SCAN+rVV10": {"on_each_member's_sign": {"agree": 3, "disagree": 0}, "on_each_pair's_order": {"agree": 3, "disagree": 0}, "mean_difference": -0.733, "mean_absolute_difference_as_percent_of_the_mean_size": 65.7, "mean_absolute_difference_in_changes_between_members_as_percent_of_their_mean_size": 31.2}, "ωB97M-V on a cluster against r²SCAN+rVV10": {"on_each_member's_sign": {"agree": 2, "disagree": 0}, "on_each_pair's_order": {"agree": 1, "disagree": 0}, "mean_difference": 0.1, "mean_absolute_difference_as_percent_of_the_mean_size": 9.8, "mean_absolute_difference_in_changes_between_members_as_percent_of_their_mean_size": 0.0}}}]}